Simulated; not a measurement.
{"film": "amorphous In–Ga–Zn oxide (In:Ga:Zn = 10:1:1)", "defect": "one added H", "method": "Plane-wave PAW DFT in VASP 6.6.1, with the potentials In_d, Ga_d_GW, Zn, O and H, at 450 eV, in a periodic amorphous cell of about 72 metal atoms, made self-consistent at the one k-point (¼, ¼, ¼). Each run begins with a rough one in PBEsol, which in a charged cell gives a BRMIX warning, as it starts from neutral atoms. Every run is a single point at a structure that r²SCAN relaxed in our DFT code, in a cell that a learned potential had quenched. A defect's structure is a minimum from a search about one site. It needn't be the lowest there, nor its charge the stable one. The cell has one defect for about 100 O, and a uniform background cancels any charge. Its O are matched to the perfect film's by the least movement, which also names any vacant site, and a distance from the defect is from the nearest of that site and its H. r²SCAN and LAK are meta-GGAs, and HSE06 is a screened hybrid. A quadrupole coupling, as NMR sees it, is C_Q = eQV_zz/h, where V_zz is the largest principal value in size of the electric field gradient at the nucleus, with the atoms at rest and no spin. η is that tensor's asymmetry, from 0 to 1, and near 1 the sign of C_Q means little. Q is 2.85783 for ²H, −25.58 for ¹⁷O, 772 for ¹¹⁵In, 107 for ⁷¹Ga and 122 for ⁶⁷Zn, in mb (Pyykkö, Mol. Phys. 116, 1328, 2018), the last good to 8%. The cores are frozen, so their polarisation is left out. The atoms described are any H, any hydroxyl's O, the nearest metal to any H on metal and, where electrons are trapped, the nearby metal or pair of metals whose spheres gain most s electrons in r²SCAN. Beside an H, those must also match the metals that hold the electrons in our DFT code. If that leaves no O or no metal, the most changed one is added, which is that within 4 Å whose 1s level the defect moves most, up or down. In, Ga and Zn count as bonded to O within 2.65, 2.35 and 2.5 Å, and to H within 2.45, 2.2 and 2.25, and H to O within 1.3.", "film's_making": "The film is modelled by 7 cubic, periodic and stoichiometric cells of 177 atoms, with no surface and no hydrogen of their own. A learned potential cooled each from a melt, at 30 K/ps from 1,900 to 700 K, at no pressure. Most compositions were cooled more slowly, but those like this one then tend to crystallise. 1 more of this film's cells was dropped for beginning to crystallise. r²SCAN relaxed the cells to zero pressure, though a cube keeps a shear stress of about 1 GPa, and aged them: it put a vacancy (neutral, and +2) or a proton at each O, or a hydride beside each metal atom, relaxed, undid that and relaxed again, and kept any form that was over 0.04 eV lower with no O–O or metal–metal bond. A wider search can still find lower ones. A sputtered or ALD film isn't made so, and its structure may differ.", "known_errors": "Against PySCF's r²SCAN with all electrons in 11 small molecules, the gradients at In, Ga and Zn were on average 10 to 12% too small with the usual potentials, and 2 to 4% with semicore ones, which free the next s and p shells. With either they were about 4% too small at O, and 3% too large at H. In four cells of amorphous InGaZnO₄, semicore potentials raised In's by 10%, Ga's by 9% and Zn's by 4%. No value here is corrected for that. In five defects' cells with the usual potentials, a cutoff of 600 eV or four k-points moved an element's in r²SCAN by under 1% on average. No larger cell was tried, and no second code has repeated a film.", "lab_check": "Against seven measured couplings of Zn, Ga and O in crystalline oxides and hydroxides, r²SCAN's median miss was 20%, which misses our bar of 15%, LAK's 20% and HSE06's 18%. r²SCAN's were 20 to 26% too small at three Ga, 43% at the one Zn, and up to 17% too large at three O. With semicore potentials, which we tried afterwards, its median miss was 18%. We found none at In or H, or in a film.", "series": "Quadrupole couplings: added H atoms in amorphous In–Ga–Zn oxide (In:Ga:Zn = 10:1:1)", "cell": {"name": "cell 1, site 130", "atoms_with_no_defect": "In60 Ga6 Zn6 O105", "side_Å": 13.34, "film's_density_g/cm³": 6.57}, "charge": "−1", "hydrogen_is": "a hydroxyl", "atoms_within_4_Å_of_the_defect_or_described_below,_by_their_numbers_in_this_cell,_xyz_in_Å": "H 177: 0.00 0.00 0.00; O 107: 0.19 -0.46 -0.86; O 93: -0.52 0.70 1.63; In 19: -1.16 -2.24 -0.40; Zn 69: -0.02 0.62 -2.50; O 96: -2.53 -0.68 0.16; O 168: 2.00 1.73 0.55; In 23: 2.61 -0.16 -0.76; In 3: -1.80 2.03 0.52; O 175: 2.35 -1.33 1.05; O 94: -0.66 -2.27 1.73; Zn 67: 0.97 1.67 2.22; In 13: -1.96 -0.80 2.36; O 82: 1.91 1.21 -2.27; O 130: -0.56 3.23 -0.67; In 50: 1.47 3.02 -1.14; In 34: 1.13 -2.16 2.61; O 169: 0.50 -3.64 -0.80; O 154: -3.10 1.84 -1.19; In 16: -3.20 2.71 2.78", "about_this_form": ["In r²SCAN this form's highest filled level lies over the conduction edge or within 0.3 eV of it, so in a larger cell the band may take its electrons.", "Its H is bonded as at charge +1, and metals nearby trap the two further electrons. Except in Ga-rich films with no In, such forms nearly always lie over their site's form at +1 in HSE06, even with the Fermi level at the conduction edge."], "nuclei": [{"nucleus": "²H of atom 177", "is": "a hydroxyl's H", "neighbours_(and_how_many_O_each_metal_has)": "nearest O at 0.992 and 1.85 Å; its O has Zn at 1.97 Å (4 O), In at 2.28 Å (6 O), In at 2.45 Å (6 O)", "C_Q_MHz": {"r²SCAN": 0.216, "LAK": 0.214, "HSE06": 0.216}, "η": {"r²SCAN": 0.03, "LAK": 0.03, "HSE06": 0.03}}, {"nucleus": "¹⁷O of atom 107", "is": "a hydroxyl's O", "neighbours_(and_how_many_O_each_metal_has)": "Zn at 1.97 Å (4 O), In at 2.28 Å (6 O), In at 2.45 Å (6 O); H at 0.992 Å", "from_the_defect_Å": 0.99, "in_the_perfect_film": "Zn at 1.93 Å (4 O), In at 2.17 Å (5 O), In at 2.25 Å (6 O), In at 2.32 Å (6 O)", "moved_from_there_Å": 0.28, "in_the_perfect_film_in_r²SCAN": {"C_Q_MHz": -2.62, "η": 0.45}, "C_Q_MHz": {"r²SCAN": -4.74, "LAK": -5.06, "HSE06": -4.71}, "η": {"r²SCAN": 0.42, "LAK": 0.38, "HSE06": 0.43}}, {"nucleus": "¹¹⁵In of atom 3", "is": "a metal with a share of the trapped electrons", "neighbours": "O at 2.10, 2.15 and 2.15 Å; nearest metal In at 2.74 Å", "from_the_defect_Å": 2.76, "in_the_perfect_film": "O at 2.07, 2.11, 2.15, 2.17 and 2.24 Å; nearest metal Zn at 2.96 Å", "moved_from_there_Å": 1.09, "s_electrons_gained_in_r²SCAN": 0.16, "in_the_perfect_film_in_r²SCAN": {"C_Q_MHz": 115, "η": 0.66}, "C_Q_MHz": {"r²SCAN": 273, "LAK": 277, "HSE06": 291}, "η": {"r²SCAN": 0.64, "LAK": 0.71, "HSE06": 0.65}}, {"nucleus": "¹¹⁵In of atom 16", "is": "a metal with a share of the trapped electrons", "neighbours": "O at 2.12, 2.16, 2.18, 2.25 and 2.48 Å; nearest metal In at 2.74 Å", "from_the_defect_Å": 5.03, "in_the_perfect_film": "O at 2.11, 2.14, 2.14, 2.25, 2.31 and 2.32 Å; nearest metal Ga at 3.20 Å", "moved_from_there_Å": 0.16, "s_electrons_gained_in_r²SCAN": 0.11, "in_the_perfect_film_in_r²SCAN": {"C_Q_MHz": 178, "η": 0.8}, "C_Q_MHz": {"r²SCAN": -174, "LAK": -193, "HSE06": -196}, "η": {"r²SCAN": 0.8, "LAK": 0.71, "HSE06": 0.76}}], "other_atoms_within_4_Å": {"columns": "the atom (and its neighbours), its distance from the defect in Å, C_Q in MHz in the perfect film in r²SCAN, the same here in r²SCAN, LAK and HSE06, and η here in r²SCAN", "rows": ["O 93 (In2Zn, was In3Zn) 1.85 1.76 3.78 3.58 4.09 0.18", "In 19 (6 O) 2.56 143 138 137 147 0.82", "Zn 69 (4 O) 2.57 17.9 -17.5 -17.6 -18.7 0.77", "O 96 (In3, was In4) 2.63 2.26 4.98 4.60 5.28 0.28", "O 168 (In3Zn) 2.70 -2.18 -2.09 -1.98 -2.10 0.13", "In 23 (6 O) 2.72 -196 179 179 191 0.80", "O 175 (In4) 2.90 3.55 3.85 3.53 4.11 0.12", "O 94 (In3) 2.93 4.96 3.18 2.91 3.42 0.91", "Zn 67 (3 O, was 4 O) 2.94 24.4 48.6 49.6 49.3 0.37", "In 13 (6 O) 3.17 -349 -233 -232 -243 0.69", "O 82 (In3Zn) 3.20 3.09 3.24 3.15 3.39 0.61", "O 130 (In3) 3.34 4.62 4.24 3.91 4.54 0.27", "In 50 (6 O, was 5 O) 3.55 253 239 236 252 0.96", "In 34 (5 O) 3.57 -197 -264 -263 -281 0.67", "O 169 (In4) 3.76 1.81 1.76 1.62 1.86 0.70", "O 154 (In4) 3.79 3.31 2.15 2.06 2.29 0.59"]}, "run_times": ["r²SCAN ground state, with core levels and field gradients, in VASP, 2 runs (177 to 178 atoms): 693 to 827 s each on 16 vCPUs (AMD EPYC).", "LAK ground state, with core levels and field gradients, in VASP (178 atoms): 867 s on 16 vCPUs (Intel Xeon).", "HSE06 ground state, with core levels and field gradients, in VASP (178 atoms): 3,890 s on 16 vCPUs (AMD EPYC)."]}